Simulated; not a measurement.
{"formula": "La2O2(SO4)", "space_group": "C2/c", "property": "relaxed structure and ground state", "method": {"name": "r²SCAN", "program": "VASP 6.6.1", "in_general": "The crystal is relaxed with density functional theory in VASP, a plane-wave PAW code, using r²SCAN, a meta-GGA functional, with spin. DFT starts from a learned potential's guess (PET-MAD or PET-OMat) where that lies near the starting structure, and from the starting structure too where the guess goes far. A few collinear magnetic orders are tried wherever a moment survives, and the relaxation keeps the starting symmetry unless such an order lowers it. All this is at 0 K, for perfectly ordered crystals, without zero-point energy, spin–orbit coupling, a Hubbard U or long-range dispersion forces. VASP gives the energies, forces and stresses, and our own optimiser moves the atoms and the cell, with the stress corrected for the finite cutoff."}, "structure": {"cell": {"a": 14.406, "b": 4.284, "c": 8.384, "beta": 107.04}, "sites": [["La", "8f", 0.1673, 0.0056, 0.0836], ["S", "4e", 0, 0.4418, 0.25], ["O", "8f", 0.001, 0.2386, 0.394], ["O", "8f", 0.0887, 0.3661, 0.793], ["O", "8f", 0.2474, 0.487, 0.6237]], "relaxed_in": "r²SCAN", "starting_structure": "a calculated one from the Materials Project", "before_relaxation": {"space_group": "C2/c", "cell": {"a": 14.371, "b": 4.28, "c": 8.373, "beta": 107.07}, "sites": [["La", "8f", 0.1673, 0.0059, 0.0836], ["S", "4e", 0, 0.442, 0.25], ["O", "8f", 0.0009, 0.2387, 0.3939], ["O", "8f", 0.0887, 0.3661, 0.7932], ["O", "8f", 0.2473, 0.4868, 0.6236]]}}, "values": {"volume_Å3_per_atom": 13.74, "density_g_per_cm3": 5.45, "formation_energy_eV_per_atom": -2.966, "cohesive_energy_eV_per_atom": 6.04, "band_gap_eV": 5.3, "least_direct_gap_eV": 5.5, "magnetic_order": "none"}, "notes_on_the_results": {"notes": ["Relaxed La₂O₂(SO₄): space group C2/c, 18 atoms in the primitive cell, 13.74 Å³ per atom, 5.45 g/cm³", "Neighbours: La has 8 O at 2.38 to 2.84 Å [1 more O at 3.41 Å]. S has 4 O (2 at 1.47 and 2 at 1.49 Å). O1 has 1 S at 1.49 Å and 2 La at 2.67 and 2.68 Å. O2 has 1 S at 1.47 Å and 2 La at 2.83 and 2.84 Å. O3 has 4 La at 2.38 to 2.44 Å. The shortest La–La distance is 3.74 Å.", "Formation energy: −2.966 eV per atom, from double hcp La (space group P6_3/mmc), orthorhombic S₈ (space group Fddd) and O₂ molecules.", "Magnetism: no moments survive from a start with parallel spins.", "Band gap (r²SCAN): 5.30 eV, indirect, from a point near k = (0.62, 0.29, −0.4) to Γ. The least direct gap is 5.50 eV, at Γ. Here k is in the reciprocal axes of the conventional cell."]}, "run_times": {"this_calculation": ["VASP, r²SCAN single point (18 atoms, 24 k-points, spin-polarised, light settings): 10 min on 4 vCPUs (AMD EPYC).", "VASP, r²SCAN single point (18 atoms, 96 k-points): 7.9 min on 16 vCPUs (AMD EPYC).", "The learned potential PET-OMat, finite-difference Hessian to precondition DFT's relaxation (18 atoms): 9 s on 4 vCPUs (AMD EPYC).", "VASP, r²SCAN relaxation (18 atoms, 24 k-points, 4 steps): 9.9 min on 16 vCPUs (AMD EPYC).", "VASP, r²SCAN single point with band energies (18 atoms, 36 k-points, bands at 149 k-points): 13 min on 16 vCPUs (AMD EPYC).", "Together these used 9.0 vCPU-hours."]}}